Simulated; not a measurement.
{"case": "As in place of Si at the interface of CoSi(001) on Si(001)", "method": "The results below are calculated by density functional theory, and not measured. Each follows the name of its functional. The learned potential PET-MAD relaxed 300 starting structures. From its lowest and displacements of the best, r²SCAN in our DFT code (PAW, 500 eV, Gaussian smearing of 0.1 eV) relaxed 26 to 0.02 eV/Å on a shifted 3×3 k-mesh, and gave the listed sites' values on 5×5. The slab has a dipole correction. Its two ends are held, at the distance that PET-MAD's relaxation or else the clean cell gave, unless r²SCAN's stress across it was over 0.3 GPa and so reset that. HSE06, also in our DFT code, ran on the whole cell at r²SCAN's structures. Its value is its difference from r²SCAN on 3×3, added to r²SCAN's. Taking that on 2×2 instead moves the energies and shifts that are given by up to 0.06 eV. For 5 of HSE06's sites our DFT code warned that a state with a gap or unpaired electrons might lie lower, which wasn't pursued. Band edges are the bulk crystal's in the same functional, placed in the cell by the potential at its atoms. For the lower density, only each region's lowest site, and any undistorted rival of a distorted one, were relaxed again by r²SCAN in a wider cell, with spin where they had it and values on 3×3. The meshes leave a change of under about 0.03 eV between the densities unresolved. A site has spin only where a moment is given. Nothing has spin–orbit coupling.", "check_against_measurements": "This method failed its check against measurements: r²SCAN missed 14 segregation and partition energies at silicides and germanides by 0.46 eV (root mean square), against 0.28 eV for guessing zero, though nearly all of those rest on one study each and about half weren't at equilibrium. Its shifts at the lowest site missed 22 measured changes in the effective barrier, mostly at unknown densities of dopant, by 0.26 eV, against 0.29 eV for guessing no change, and had the right sign for only 11 of the 15 that were 0.1 eV or more. No measurement tested the segregation energy from the semiconductor's interior, which site is lowest, the barriers themselves, or any value in HSE06 or at the lower density.", "numerical_checks": "In 24 cases at contacts, r²SCAN single points in VASP came within 0.08 eV of our DFT code's for one segregation energy each and any shift, and a finer k-mesh moved those by up to 0.04 eV. A longer search found no lower site for that energy but for a form of Se in Si that only a dense sheet can take. A slab thinner by a fifth moved four dopants' energies at one contact by up to 0.07 eV from the semiconductor's interior and 0.13 eV from the metal's.", "limits": "This is one ordered interface at 0 K, with one dopant atom in each cell. It has no steps, dislocations, vacancies, clusters or second phases, which can dominate a real sample, and nothing tests whether so much of the dopant would dissolve.", "interface": "Calculated figures here are r²SCAN's, unless another method is named. CoSi (FeSi type, space group P2_13, with a = 4.38 Å before straining) is laid with its (001) face on Si(001), and its [1 0 0] direction along the semiconductor's [3 1 0]. The semiconductor has r²SCAN's own lattice, and the contact is strained to fit it, by −1.8% both along that direction and across it. That leaves it under a mean compression of 5.9 GPa, which a relaxed film lacks. That stress raises a dopant's energy inside the contact by about 0.18 eV for each 5 Å³ that it adds, and does the opposite for one that shrinks the crystal. This orientation was picked because it fits a small cell, and needn't be the one in which a real film grows. The Si ends in a plane of 5 Si, with 1 bond between those atoms. The next plane has 4 Si and 3 Co, and the one over it 4 Si and 3 Co. The bonds from the semiconductor to the contact, up to 1.2 times the sum of the covalent radii, are 7 Si–Co of 2.18 to 2.45 Å and 5 Si–Si of 2.25 to 2.57 Å. The contact lacks 1 Co, whose site 1.7 Å over the boundary is empty. The slab has 29 Å of the semiconductor under 15 Å of the contact. The contact's far face is held on the strained crystal's sites, and is bare. The clean slab is calculated without spin, though r²SCAN would give that face, and more weakly the interface, moments of up to 1.0 μB an atom. Hydrogen closes every bond of the semiconductor's far face. The learned potential PET-MAD searched over where each crystal ends and how the two lie, with single atoms of Co and Si added or removed, and r²SCAN relaxed 10 of its lowest structures. The lowest of those was taken. Short anneals with that potential then found no lower arrangement of the same atoms. The search may have missed a lower structure, and kept only abrupt ones, so any mixing or further reaction of the two crystals is left out. The structure wasn't compared with a measured one.", "definitions": "The segregation energy is that of the cell with As on the lowest site found at the interface, less that with it on the lowest found in one side's interior, both in place of Si. It is negative where the dopant prefers the interface, which reaches from about 3.8 Å under the boundary to 4.6 Å over it. The boundary is the height at which Si, below, meets CoSi. The energies in sites count from that lowest site at the interface. Every cell is neutral and has one dopant, so in an interior too the dopants form a sheet. Its carriers can pass to the other side, 1 to 2 nm away, so that reference isn't a bulk crystal's at a set Fermi level. The shift is the doped cell's barrier for electrons less the clean cell's, from the electrostatic potential at the deep atoms of each side, so that it includes any band bending in the first 1 to 2 nm. The barrier for holes changes by as much the other way. A barrier lies between the Fermi level and a band edge of bulk Si, and is negative where the Fermi level is in that band. As was also tried in place of Co or as an interstitial, with DFT only where the potential put that near the lowest. Sites that replace different atoms are compared at the chemical potentials that the crystals Si and CoSi set.", "warnings": ["Some of these results are doubtful; see the notes after them."], "dopant_density_in_1e14_per_cm2": 1.35, "segregation_energy_eV": {"from the interior of Si": {"r2SCAN": -0.8, "HSE06": -0.91}, "from the interior of CoSi": {"r2SCAN": -2.02, "HSE06": -1.9}}, "electron_barrier_shift_eV": {"r2SCAN": -0.17, "HSE06": -0.23}, "lowest_site_at_the_interface": {"relaxed_in": "r2SCAN", "place": "the first atomic layer of Si", "sort": "in place of Si", "height_over_the_boundary_A": -1.1, "neighbours": "3 Si at 2.30 to 2.35 Å and 1 Co at 2.35 Å", "replaces_atom": 120}, "partition_energy_eV": {"inside CoSi less inside Si": {"r2SCAN": 1.22, "HSE06": 0.99}}, "barriers_eV": {"r2SCAN": {"clean": {"for electrons": 0.5, "for holes": 0.27}, "doped": {"for electrons": 0.33, "for holes": 0.44}}, "HSE06": {"clean": {"for electrons": 0.7, "for holes": 0.45}, "doped": {"for electrons": 0.47, "for holes": 0.68}}}, "at_a_lower_density_in_r2SCAN": {"dopant_density_in_1e14_per_cm2": 0.67, "segregation_energy_eV": {"from the interior of Si": -0.74, "from the interior of CoSi": -2.03}, "electron_barrier_shift_eV": -0.08, "neighbours_at_the_interface": "3 Si at 2.30 to 2.35 Å and 1 Co at 2.35 Å"}, "sites": [{"relaxed_in": "r2SCAN", "place": "the interior of Si", "sort": "in place of Si", "height_over_the_boundary_A": -15.8, "neighbours": "4 Si at 2.43 Å", "replaces_atom": 53, "counts_as_the_interface": false, "energy_eV": {"r2SCAN": 0.8, "HSE06": 0.91}, "raises_the_upper_ends_levels_against_the_lowers_by_eV": {"r2SCAN": 0.6}}, {"relaxed_in": "r2SCAN", "place": "the sixth atomic layer of Si", "sort": "in place of Si", "height_over_the_boundary_A": -7.6, "neighbours": "4 Si at 2.42 to 2.44 Å", "replaces_atom": 97, "counts_as_the_interface": false, "energy_eV": {"r2SCAN": 0.62}, "raises_the_upper_ends_levels_against_the_lowers_by_eV": {"r2SCAN": 0.55}}, {"relaxed_in": "r2SCAN", "place": "the third atomic layer of Si", "sort": "in place of Si", "height_over_the_boundary_A": -3.6, "neighbours": "4 Si at 2.39 to 2.44 Å", "replaces_atom": 106, "counts_as_the_interface": true, "energy_eV": {"r2SCAN": 0.23, "HSE06": 0.25}, "electron_barrier_shift_eV": {"r2SCAN": -0.46, "HSE06": -0.58}}, {"relaxed_in": "r2SCAN", "place": "the second atomic layer of Si", "sort": "in place of Si", "height_over_the_boundary_A": -2.3, "neighbours": "4 Si at 2.37 to 2.41 Å", "replaces_atom": 101, "counts_as_the_interface": true, "energy_eV": {"r2SCAN": 0.02, "HSE06": 0.05}, "electron_barrier_shift_eV": {"r2SCAN": -0.32, "HSE06": -0.42}}, {"relaxed_in": "r2SCAN", "place": "the second atomic layer of Si", "sort": "in place of Si", "height_over_the_boundary_A": -2.2, "neighbours": "4 Si at 2.39 to 2.52 Å", "replaces_atom": 119, "counts_as_the_interface": true, "energy_eV": {"r2SCAN": 0.09}, "electron_barrier_shift_eV": {"r2SCAN": -0.29}}, {"relaxed_in": "r2SCAN", "place": "the first atomic layer of Si", "sort": "in place of Si", "height_over_the_boundary_A": -1.1, "neighbours": "3 Si at 2.30 to 2.35 Å and 1 Co at 2.35 Å", "replaces_atom": 120, "counts_as_the_interface": true, "energy_eV": {"r2SCAN": 0.0, "HSE06": 0.0}, "electron_barrier_shift_eV": {"r2SCAN": -0.17, "HSE06": -0.23}}, {"relaxed_in": "r2SCAN", "place": "the first atomic layer of Si", "sort": "in place of Si", "height_over_the_boundary_A": -1.1, "neighbours": "1 Co at 2.24 Å and 3 Si at 2.36 to 2.48 Å", "replaces_atom": 108, "counts_as_the_interface": true, "energy_eV": {"r2SCAN": 0.07}, "electron_barrier_shift_eV": {"r2SCAN": -0.18}}, {"relaxed_in": "r2SCAN", "place": "the interior of CoSi", "sort": "in place of Si", "height_over_the_boundary_A": 9.7, "neighbours": "7 Co at 2.28 to 2.46 Å", "replaces_atom": 173, "counts_as_the_interface": false, "energy_eV": {"r2SCAN": 2.02, "HSE06": 1.9}}], "change_in_an_electrons_potential_energy": {"about": "In r²SCAN, with the dopant on that lowest site: the median over the other atoms in slices of 4 Å, against the deep atoms of Si.", "height_over_the_boundary_A": [-29, -27, -23, -18, -14, -10, -6, -2, 2, 6, 10, 14], "eV": [0.0, 0.0, 0.0, 0.0, 0.0, 0.0, -0.01, 0.03, 0.14, 0.16, 0.17, 0.17]}, "structures": {"about": "Cartesian positions in Å, both relaxed in r²SCAN. The doped one has the lowest site at the interface, and began from PET-MAD's relaxed structure. Atoms count from 1.", "cell": [[3.8496, 7.6993, 0.0], [-7.6993, 3.8496, 0.0], [0.0, 0.0, 58.6923]], "boundary_z": 37.16, "held_atoms": [1, 2, 9, 10, 17, 18, 25, 26, 33, 34, 41, 42, 43, 44, 45, 46, 47, 48, 49, 50, 178, 179, 180, 182, 194, 195, 196, 198, 210, 211, 212, 214, 226, 227, 228, 230], "clean": ["Si -3.829 6.080 7.873", "Si -1.905 1.882 9.159", "Si -1.904 3.811 10.519", "Si -7.679 3.849 11.878", "Si 0.021 1.924 13.240", "Si -1.904 9.620 14.601", "Si -5.753 3.846 15.962", "Si 0.022 7.696 17.323", "Si -3.830 9.929 7.874", "Si -1.904 5.732 9.159", "Si -1.904 7.661 10.519", "Si 0.021 3.849 11.879", "Si 0.021 5.774 13.240", "Si -5.753 5.771 14.601", "Si -5.753 7.696 15.962", "Si -3.828 3.846 17.324", "Si 0.020 2.230 7.873", "Si -1.905 9.581 9.159", "Si -5.754 3.811 10.518", "Si 0.021 7.698 11.879", "Si -3.829 1.924 13.240", "Si 1.946 5.771 14.601", "Si 1.946 7.696 15.962", "Si -3.829 7.696 17.323", "Si 0.021 6.080 7.873", "Si -5.754 5.732 9.159", "Si -5.754 7.661 10.519", "Si -3.829 3.849 11.879", "Si -3.829 5.774 13.240", "Si -1.904 1.921 14.601", "Si -1.904 3.846 15.962", "Si -7.678 3.846 17.323", "Si -3.830 2.230 7.874", "Si 1.945 5.731 9.159", "Si 1.945 7.661 10.518", "Si -3.829 7.698 11.879", "Si -3.829 9.623 13.239", "Si -1.904 5.771 14.601", "Si -1.904 7.696 15.962", "Si 0.021 3.846 17.323", "H -3.826 7.553 7.669", "H -3.830 5.512 6.500", "H -3.831 11.402 7.671", "H -3.829 9.362 6.501", "H 0.020 1.664 6.500", "H 0.020 3.703 7.671", "H 0.021 7.553 7.670", "H 0.020 5.512 6.501", "H -3.832 3.703 7.672", "H 0.020 9.363 6.501", "Si -3.828 1.921 18.685", "Si 1.947 5.771 20.046", "Si 1.946 7.696 21.409", "Si -3.828 7.695 22.769", "Si -3.828 9.619 24.131", "Si -1.904 5.769 25.495", "Si -1.896 7.696 26.853", "Si 0.022 3.841 28.216", "Si -3.829 5.772 18.684", "Si -1.903 1.921 20.047", "Si -1.903 3.847 21.406", "Si -7.677 3.845 22.770", "Si 0.023 1.923 24.127", "Si -1.901 9.620 25.490", "Si -5.760 3.848 26.849", "Si 0.030 7.693 28.215", "Si -3.828 9.621 18.685", "Si -1.903 5.772 20.045", "Si -1.903 7.696 21.408", "Si 0.022 3.848 22.767", "Si 0.021 5.770 24.132", "Si -5.754 5.773 25.491", "Si -5.749 7.695 26.856", "Si -3.837 3.843 28.205", "Si 0.021 1.922 18.685", "Si -1.903 9.620 20.046", "Si -5.753 3.846 21.407", "Si 0.021 7.695 22.770", "Si -3.828 1.923 24.127", "Si 1.947 5.770 25.493", "Si 1.947 7.700 26.847", "Si -3.818 7.703 28.214", "Si 0.022 5.771 18.685", "Si -5.753 5.771 20.046", "Si -5.752 7.696 21.407", "Si -3.828 3.848 22.767", "Si -3.828 5.770 24.131", "Si -1.903 1.923 25.485", "Si -1.904 3.841 26.854", "Si -7.685 3.850 28.214", "Si 0.037 5.765 29.576", "Si -5.725 5.769 30.919", "Si -5.728 7.651 32.331", "Si -3.755 3.859 33.682", "Si -3.792 5.690 35.198", "Si -1.944 1.487 36.476", "Si 0.002 9.621 29.571", "Si 1.949 5.749 30.962", "Si 1.902 7.710 32.267", "Si -3.838 7.621 33.759", "Si -3.823 9.678 34.870", "Si -1.711 5.568 36.480", "Si -3.810 5.770 29.559", "Si -1.923 1.934 30.922", "Si -1.865 3.855 32.295", "Si 0.017 0.043 33.549", "Si 0.028 1.855 35.079", "Si -1.949 10.173 36.168", "Si -3.838 9.629 29.580", "Si -1.887 5.770 30.927", "Si -1.968 7.688 32.290", "Si 0.049 3.785 33.686", "Si 0.029 5.771 34.926", "Si -5.797 4.877 36.425", "Si 0.023 1.919 29.582", "Si -1.923 9.628 30.945", "Si -5.700 3.867 32.291", "Si -0.055 7.716 33.617", "Si -3.817 1.930 35.003", "Si 1.966 6.255 36.094", "Co -3.832 5.383 37.632", "Co -3.439 4.027 40.076", "Si -3.963 3.160 38.072", "Si -1.637 4.432 38.571", "Si -1.385 10.235 40.223", "Co 0.557 9.239 41.066", "Co -3.681 5.507 42.386", "Co -5.770 4.152 43.321", "Si -3.857 3.250 42.433", "Si -5.412 4.900 41.013", "Si -1.705 4.574 43.246", "Co 0.460 2.083 40.098", "Co -1.904 2.204 38.768", "Si 0.053 1.230 38.068", "Si -5.483 6.405 38.768", "Si 2.504 8.209 40.227", "Co -3.295 11.165 41.134", "Co 0.163 3.585 42.372", "Co -1.927 2.234 43.304", "Si -0.019 1.337 42.443", "Si -1.570 3.022 40.986", "Si -5.553 6.489 43.258", "Co -1.801 9.410 38.209", "Co -1.541 7.832 40.181", "Co -3.883 7.968 38.936", "Si -1.975 7.296 37.899", "Si 0.173 8.391 38.738", "Si -3.247 6.234 40.152", "Co -1.379 5.354 41.065", "Co -1.764 9.378 42.384", "Co -3.851 8.003 43.318", "Si -1.946 7.094 42.431", "Si -3.505 8.777 41.060", "Si 0.209 8.432 43.248", "Co 2.091 7.487 37.998", "Co 2.332 5.929 40.223", "Co -0.019 6.004 38.900", "Si 1.916 5.112 38.070", "Si -3.643 10.364 38.839", "Si 0.586 4.335 40.214", "Co -5.215 7.259 41.098", "Co 2.079 7.446 42.384", "Co -0.003 6.079 43.305", "Si 1.910 5.168 42.444", "Si 0.335 6.871 41.021", "Si -3.636 10.350 43.280", "Co -3.446 3.994 44.604", "Si -1.346 10.110 44.659", "Co 0.562 9.206 45.533", "Co -3.684 5.516 46.835", "Co -3.450 3.989 49.058", "Co -5.773 4.162 47.757", "Si -3.866 3.248 46.883", "Si -5.429 4.934 45.490", "Si -1.706 4.576 47.707", "Si -1.355 10.111 49.108", "Co 0.557 9.191 49.954", "Co -3.693 5.511 51.265", "Co -5.783 4.149 52.192", "Si -3.873 3.242 51.314", "Si -5.441 4.929 49.966", "Si -1.716 4.569 52.143", "Co 0.398 2.072 44.608", "Si 2.499 8.188 44.657", "Co -3.289 11.131 45.537", "Co 0.164 3.591 46.835", "Co 0.400 2.064 49.058", "Co -1.924 2.237 47.756", "Si -0.018 1.324 46.885", "Si -1.579 3.009 45.485", "Si -5.556 6.501 47.708", "Si 2.494 8.187 49.108", "Co -3.292 11.116 49.954", "Co 0.156 3.586 51.265", "Co -1.933 2.224 52.192", "Si -0.023 1.317 51.314", "Si -1.592 3.004 49.966", "Si -5.565 6.494 52.143", "Co -1.525 7.842 44.607", "Si -3.271 6.260 44.659", "Co -1.362 5.352 45.532", "Co -1.760 9.365 46.833", "Co -1.524 7.838 49.057", "Co -3.848 8.011 47.756", "Si -1.941 7.096 46.882", "Si -3.505 8.782 45.490", "Si 0.219 8.425 47.707", "Si -3.280 6.262 49.108", "Co -1.368 5.342 49.954", "Co -1.769 9.360 51.265", "Co -3.858 7.999 52.192", "Si -1.948 7.091 51.314", "Si -3.516 8.778 49.966", "Si 0.209 8.419 52.143", "Co 2.320 5.916 44.613", "Si 0.576 4.338 44.659", "Co -5.214 7.277 45.536", "Co 2.088 7.441 46.833", "Co 2.325 5.914 49.057", "Co 0.001 6.087 47.756", "Si 1.907 5.172 46.884", "Si 0.344 6.859 45.483", "Si -3.631 10.350 47.708", "Si 0.570 4.337 49.108", "Co -5.217 7.267 49.954", "Co 2.081 7.435 51.265", "Co -0.008 6.074 52.192", "Si 1.902 5.167 51.314", "Si 0.333 6.853 49.966", "Si -3.640 10.344 52.143"], "doped": ["Si -3.829 6.080 7.875", "Si -1.905 1.882 9.160", "Si -1.901 3.811 10.519", "Si -7.675 3.849 11.879", "Si 0.027 1.924 13.240", "Si -1.897 9.621 14.601", "Si -5.744 3.847 15.962", "Si 0.031 7.697 17.323", "Si -3.830 9.929 7.875", "Si -1.904 5.732 9.160", "Si -1.901 7.661 10.520", "Si 0.024 3.849 11.880", "Si 0.027 5.774 13.240", "Si -5.747 5.771 14.601", "Si -5.744 7.696 15.962", "Si -3.818 3.847 17.323", "Si 0.020 2.230 7.875", "Si -1.905 9.581 9.161", "Si -5.751 3.812 10.520", "Si 0.024 7.699 11.880", "Si -3.823 1.925 13.240", "Si 1.953 5.771 14.601", "Si 1.955 7.696 15.962", "Si -3.819 7.697 17.323", "Si 0.021 6.080 7.875", "Si -5.754 5.732 9.160", "Si -5.751 7.661 10.520", "Si -3.825 3.849 11.879", "Si -3.823 5.774 13.240", "Si -1.897 1.922 14.601", "Si -1.894 3.847 15.962", "Si -7.668 3.847 17.323", "Si -3.830 2.230 7.875", "Si 1.945 5.731 9.161", "Si 1.948 7.661 10.520", "Si -3.825 7.699 11.880", "Si -3.823 9.624 13.240", "Si -1.897 5.771 14.601", "Si -1.894 7.696 15.962", "Si 0.031 3.847 17.323", "H -3.826 7.553 7.671", "H -3.830 5.512 6.502", "H -3.831 11.402 7.673", "H -3.829 9.362 6.503", "H 0.020 1.664 6.502", "H 0.020 3.703 7.673", "H 0.021 7.553 7.672", "H 0.020 5.512 6.502", "H -3.832 3.703 7.674", "H 0.020 9.363 6.502", "Si -3.816 1.922 18.684", "Si 1.960 5.773 20.045", "Si 1.962 7.697 21.408", "Si -3.812 7.697 22.768", "Si -3.809 9.621 24.130", "Si -1.884 5.771 25.493", "Si -1.875 7.698 26.851", "Si 0.046 3.842 28.213", "Si -3.816 5.772 18.684", "Si -1.890 1.922 20.046", "Si -1.888 3.849 21.405", "Si -7.660 3.847 22.768", "Si 0.041 1.925 24.126", "Si -1.881 9.622 25.489", "Si -5.738 3.850 26.847", "Si 0.051 7.696 28.214", "Si -3.816 9.622 18.684", "Si -1.890 5.773 20.044", "Si -1.888 7.697 21.407", "Si 0.038 3.849 22.766", "Si 0.040 5.772 24.131", "Si -5.734 5.775 25.489", "Si -5.727 7.697 26.855", "Si -3.814 3.847 28.204", "Si 0.034 1.923 18.684", "Si -1.890 9.622 20.045", "Si -5.737 3.848 21.406", "Si 0.038 7.696 22.769", "Si -3.809 1.924 24.126", "Si 1.966 5.772 25.492", "Si 1.969 7.702 26.848", "Si -3.796 7.705 28.213", "Si 0.034 5.772 18.684", "Si -5.740 5.772 20.045", "Si -5.737 7.698 21.406", "Si -3.811 3.848 22.766", "Si -3.809 5.772 24.129", "Si -1.882 1.924 25.485", "Si -1.882 3.843 26.852", "Si -7.661 3.850 28.213", "Si 0.064 5.767 29.572", "Si -5.701 5.770 30.918", "Si -5.697 7.655 32.325", "Si -3.726 3.870 33.687", "Si -3.746 5.690 35.215", "Si -1.918 1.617 36.526", "Si 0.023 9.625 29.569", "Si 1.975 5.752 30.958", "Si 1.927 7.713 32.264", "Si -3.801 7.598 33.747", "Si -3.729 9.671 34.813", "Si -1.673 5.567 36.520", "Si -3.786 5.773 29.559", "Si -1.902 1.937 30.916", "Si -1.846 3.857 32.287", "Si 0.031 0.072 33.555", "Si 0.053 1.877 35.104", "Si -1.916 10.189 36.178", "Si -3.810 9.630 29.581", "Si -1.857 5.772 30.921", "Si -1.927 7.686 32.291", "Si 0.073 3.772 33.668", "Si 0.001 5.756 34.899", "Si -5.769 4.896 36.436", "Si 0.047 1.920 29.581", "Si -1.896 9.634 30.952", "Si -5.676 3.875 32.302", "Si -0.015 7.730 33.630", "Si -3.784 1.946 35.015", "As 2.012 6.108 36.063", "Co -3.814 5.396 37.650", "Co -3.448 4.032 40.100", "Si -3.956 3.173 38.098", "Si -1.655 4.430 38.616", "Si -1.385 10.237 40.231", "Co 0.558 9.229 41.064", "Co -3.687 5.511 42.384", "Co -5.774 4.152 43.322", "Si -3.862 3.250 42.432", "Si -5.421 4.905 41.013", "Si -1.712 4.575 43.249", "Co 0.452 2.078 40.108", "Co -1.893 2.203 38.765", "Si 0.072 1.195 38.089", "Si -5.512 6.448 38.737", "Si 2.498 8.201 40.216", "Co -3.303 11.161 41.136", "Co 0.159 3.584 42.379", "Co -1.933 2.233 43.305", "Si -0.025 1.333 42.445", "Si -1.574 3.014 40.998", "Si -5.557 6.489 43.258", "Co -1.788 9.422 38.207", "Co -1.538 7.832 40.173", "Co -3.868 7.979 38.931", "Si -1.971 7.316 37.895", "Si 0.181 8.383 38.726", "Si -3.262 6.239 40.149", "Co -1.385 5.351 41.064", "Co -1.769 9.377 42.382", "Co -3.855 8.003 43.317", "Si -1.950 7.095 42.428", "Si -3.509 8.777 41.061", "Si 0.204 8.430 43.246", "Co 2.091 7.497 37.952", "Co 2.324 5.926 40.212", "Co -0.030 5.990 38.878", "Si 1.895 5.060 38.107", "Si -3.634 10.367 38.850", "Si 0.568 4.333 40.229", "Co -5.221 7.263 41.093", "Co 2.074 7.443 42.383", "Co -0.008 6.077 43.302", "Si 1.906 5.168 42.443", "Si 0.331 6.867 41.017", "Si -3.641 10.349 43.282", "Co -3.451 3.993 44.604", "Si -1.349 10.108 44.659", "Co 0.558 9.204 45.532", "Co -3.687 5.516 46.834", "Co -3.451 3.988 49.058", "Co -5.775 4.161 47.756", "Si -3.868 3.248 46.884", "Si -5.432 4.934 45.492", "Si -1.708 4.575 47.707", "Si -1.356 10.111 49.109", "Co 0.557 9.191 49.954", "Co -3.693 5.511 51.265", "Co -5.783 4.149 52.192", "Si -3.873 3.242 51.314", "Si -5.442 4.928 49.967", "Si -1.716 4.569 52.143", "Co 0.393 2.071 44.608", "Si 2.495 8.186 44.657", "Co -3.292 11.130 45.536", "Co 0.161 3.591 46.835", "Co 0.398 2.063 49.058", "Co -1.926 2.237 47.756", "Si -0.020 1.323 46.885", "Si -1.583 3.009 45.487", "Si -5.558 6.500 47.709", "Si 2.493 8.186 49.108", "Co -3.293 11.116 49.954", "Co 0.156 3.586 51.265", "Co -1.933 2.225 52.192", "Si -0.023 1.317 51.314", "Si -1.593 3.004 49.966", "Si -5.565 6.494 52.143", "Co -1.529 7.842 44.606", "Si -3.275 6.260 44.659", "Co -1.366 5.352 45.532", "Co -1.762 9.364 46.833", "Co -1.526 7.838 49.056", "Co -3.850 8.011 47.756", "Si -1.943 7.096 46.883", "Si -3.508 8.781 45.490", "Si 0.217 8.424 47.707", "Si -3.281 6.262 49.108", "Co -1.368 5.342 49.954", "Co -1.769 9.360 51.265", "Co -3.858 7.999 52.192", "Si -1.948 7.091 51.314", "Si -3.517 8.778 49.966", "Si 0.209 8.419 52.143", "Co 2.316 5.914 44.613", "Si 0.572 4.338 44.660", "Co -5.217 7.276 45.535", "Co 2.086 7.440 46.833", "Co 2.323 5.913 49.057", "Co -0.001 6.086 47.755", "Si 1.905 5.171 46.884", "Si 0.340 6.858 45.483", "Si -3.632 10.349 47.708", "Si 0.568 4.337 49.108", "Co -5.218 7.267 49.954", "Co 2.081 7.435 51.265", "Co -0.008 6.074 52.192", "Si 1.902 5.167 51.314", "Si 0.332 6.853 49.966", "Si -3.640 10.344 52.143"]}, "notes_on_the_results": {"warnings": ["In r²SCAN a site in the second atomic layer of Si is only 0.02 eV over the interface's lowest and gives a shift of −0.32 eV, so the shift hangs on which is taken.", "In r²SCAN a site in the second atomic layer of Si is only 0.09 eV over the interface's lowest and gives a shift of −0.29 eV, so the shift hangs on which is taken.", "On some of the other sites r²SCAN's Fermi level reaches a band edge, which limits their shifts.", "In r²SCAN the fit leaves CoSi under a mean pressure of 5.9 GPa, which can move a misfitting dopant's energy there by tenths of an eV from a relaxed film's.", "In r²SCAN a site about halfway to the interior of Si differs from the like site there by −0.18 eV, so that reference depends on its depth or its neighbours."]}, "run_times": ["r²SCAN relaxation in our DFT code, 27 runs (230 to 231 atoms): 396 to 1,214 s each on 16 vCPUs (AMD EPYC, Intel Xeon).", "search of the dopant's sites with the learned potential PET-MAD (230 atoms): 1,098 s on 16 vCPUs (Intel Xeon).", "r²SCAN single point in our DFT code, 21 runs (2 to 230 atoms): 3 to 1,062 s each on 16 vCPUs (AMD EPYC).", "run in our DFT code that needed a larger machine (230 atoms): 1,076 s on 16 vCPUs (AMD EPYC).", "r²SCAN single point in our DFT code, 7 runs (230 to 460 atoms): 469 to 1,015 s each on 32 vCPUs (AMD EPYC).", "r²SCAN single point in our DFT code (230 atoms): 9,237 s on 32 vCPUs (AMD EPYC).", "HSE06 single point in our DFT code, 6 runs (230 atoms): 725 to 1,047 s each on 60 vCPUs (Intel Xeon).", "HSE06 single point in our DFT code, 6 runs (230 atoms): 416 to 488 s each on 32 vCPUs (AMD EPYC).", "r²SCAN relaxation in our DFT code, 4 runs (460 atoms): 338 to 899 s each on 32 vCPUs (AMD EPYC).", "r²SCAN band edges of a bulk crystal in our DFT code, 2 runs (2 atoms): 5 s each on 16 vCPUs (AMD EPYC).", "HSE06 band edges of a bulk crystal in our DFT code (2 atoms): 7 s on 16 vCPUs (AMD EPYC)."]}